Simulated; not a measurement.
{"formula": "RbYbZrF7", "space_group": "Cmcm", "property": "relaxed structure and formation energy", "method": {"name": "r²SCAN", "program": "dft", "known_error": "On oxides and halides in our tests, it missed measured formation enthalpies by 0.07 eV per atom and volumes by 1% on average. Its competing phases and elements may have used any of our builds. Put on one zero, their energies agreed within 0.13 meV per atom in nine of ten, but about one magnetic run in fifty ended in another state."}, "notes": ["A learned potential took the relaxation's first steps, and DFT finished it. No distortion of lower symmetry was looked for, except any that an order of spins or orbitals brings, so the crystal may be unstable against one.", "The values with spin–orbit coupling rest on a further run, with no atom moved. All the others leave it out.", "The hull is built from a list of measured and predicted phases of these elements, in the same method. Most of those were relaxed by a learned potential and then loosely by DFT, which in a few left the potential's cell as it was.", "In our tests the cohesive energies of 22 transition metals missed by 0.4 eV per atom on average, and a compound carries its elements' errors in proportion.", "A label such as F1 counts that element's sites, in the structure's order.", "The formation energy is relative to bcc Rb, fcc Yb, ω-Zr (lower in r²SCAN than its usual form) and F₂ molecules.", "Our list of phases has no other structure of this formula, so none was compared.", "r²SCAN binds trivalent Yb too weakly, by about 0.6 eV for each Yb atom beyond its usual error, and divalent YbCl₂ by 0.4, in our tests against measurement.", "With spin–orbit coupling a gap in r²SCAN is usually too narrow, so it needn't be nearer the real one than the gap without."], "caution": "Some of these results are doubtful; see the notes after them.", "values": {"formation_energy_eV_per_atom": -3.903, "energy_above_hull_meV_per_atom": 1, "cohesive_energy_eV_per_atom": 5.36, "band_gap_eV": 0.2, "gap_is_direct": true, "least_direct_gap_eV": 0.2, "density_g_per_cm3": 4.81, "volume_Å3_per_atom": 16.67, "magnetic_order": "none", "formation_energy_with_spin_orbit_eV_per_atom": -3.897, "band_gap_with_spin_orbit_eV": 0.0, "dimensions_of_bonding": 3, "is_polar": false, "nearest_neighbours_Å": {"Zr–F": 2.04, "Yb–F": 2.26, "Rb–F": 2.96}, "neighbours": {"Rb": "10 F (4 at 2.96, 4 at 3.06 and 2 at 3.24 Å)", "Yb": "7 F at 2.26 to 2.35 Å [YbF₇ pentagonal bipyramid]", "Zr": "7 F at 2.04 to 2.12 Å [ZrF₇ pentagonal bipyramid]", "F1": "1 Zr at 2.06 Å and 1 Yb at 2.26 Å", "F2": "1 Zr at 2.04 Å, 1 Yb at 2.27 Å and 1 Rb at 3.24 Å", "F3 and F4": "1 Zr at 2.11 to 2.12 Å, 1 Yb at 2.31 to 2.35 Å and 2 Rb at 2.96 to 3.06 Å"}, "shortest_distances_of_other_pairs_Å": {"Yb–Zr": 3.7, "Rb–Zr": 4.0}, "lowest_mixture_of_other_formulas": [{"formula": "RbZrF5", "space_group": "P-1", "share_of_atoms": 0.553, "formation_energy_eV_per_atom": -3.841, "structure_is_from": "the Materials Project"}, {"formula": "RbYb4F10", "space_group": "I4/mmm", "share_of_atoms": 0.316, "formation_energy_eV_per_atom": -4.013, "structure_is_by_analogy": true}, {"formula": "YbZrF6", "space_group": "Cmme", "share_of_atoms": 0.126, "formation_energy_eV_per_atom": -4.065, "structure_is_by_analogy": true}, {"formula": "Zr", "share_of_atoms": 0.005}], "energy_above_that_mixture_meV_per_atom": 1}, "structure": {"cell": {"a": 6.958, "b": 11.166, "c": 8.582}, "sites": [["Rb", "4a", 0, 0, 0], ["Yb", "4c", 0, 0.3114, 0.25], ["Zr", "4c", 0, 0.6981, 0.25], ["F", "4c", 0, 0.514, 0.25], ["F", "8f", 0, 0.2903, 0.5128], ["F", "8g", 0.1751, 0.8534, 0.25], ["F", "8g", 0.2082, 0.1454, 0.25]], "relaxed_in": "r²SCAN", "before_relaxation": {"source": "a guess, made by putting other elements into another crystal's structure, and relaxing or resizing it with learned potentials", "space_group": "Cmcm", "cell": {"a": 6.889, "b": 11.159, "c": 8.543}, "sites": [["Rb", "4a", 0, 0, 0], ["Yb", "4c", 0, 0.3093, 0.25], ["Zr", "4c", 0, 0.6959, 0.25], ["F", "4c", 0, 0.5111, 0.25], ["F", "8f", 0, 0.2907, 0.5109], ["F", "8g", 0.1766, 0.8525, 0.25], ["F", "8g", 0.2047, 0.1432, 0.25]]}}, "notes_on_the_results": {"notes": ["With a gap as narrow as this crystal's, r²SCAN can put the wrong valley lowest, as it does in Ge.", "Through its 7 F, Yb shares edges with 2 Zr, and corners with 3 Zr. Through its 7 F, Zr shares edges with 2 Yb, and corners with 3 Yb. That count leaves out Rb.", "The relaxed crystal is itself among the listed phases, one built by analogy with a form of RbCaZrF₇.", "No moments survive from a start with parallel spins.", "The band gap is direct, at the zone-boundary point k = (0, 1, 0). r²SCAN puts ytterbium's filled 4f states too high, so the real gap may be much wider than r²SCAN's. Here k is in the reciprocal axes of the conventional cell.", "With spin–orbit coupling any gap is at most 0.01 eV.", "The ground state's energy and bands, with and without spin–orbit coupling, are from runs with 0.005 eV of smearing, since a wider one can hold a slight gap open. Its structure was relaxed with 0.05 eV."]}, "run_times": {"relaxation_and_ground_state": ["The learned potential PET-MAD, first guess at the structure, which DFT may not use (20 atoms): 12 s on 4 vCPUs (AMD EPYC).", "r²SCAN single point, 4 runs (20 atoms): from 11 s (45 k-points, light settings) to 35 s (144 k-points) on 4 vCPUs (Intel Xeon), summing to 98 s.", "r²SCAN single point (20 atoms, 192 k-points): 16 s on 16 vCPUs (Intel Xeon).", "r²SCAN relaxation (20 atoms, 60 k-points, 6 steps): 13 s on 16 vCPUs (Intel Xeon).", "r²SCAN single point, 3 runs (20 atoms): from 20 s (45 k-points) to 1.9 min (144 k-points) on 4 vCPUs (Intel Xeon), summing to 2.9 min.", "r²SCAN single point with band energies (20 atoms, 72 k-points, bands at 91 k-points): 23 s on 16 vCPUs (Intel Xeon).", "r²SCAN single point with band energies (20 atoms, 72 k-points, bands at 4 k-points): 20 s on 4 vCPUs (Intel Xeon).", "r²SCAN+SOC single point with band energies, 2 runs (20 atoms, 45 k-points): 27 s (bands at 12 k-points) and 40 s (with a search for the band edges over many further k-points) on 16 vCPUs (Intel Xeon).", "r²SCAN single point with band energies, 2 runs (20 atoms, 72 k-points): 34 s (bands at 4 k-points) and 52 s (bands at 91 k-points) on 4 vCPUs (Intel Xeon).", "r²SCAN+SOC single point with band energies (20 atoms, 45 k-points, bands at 12 k-points): 12 min on 4 vCPUs (Intel Xeon).", "Together these used 1.7 vCPU-hours."]}}